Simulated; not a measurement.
{"formula": "Bi2CoAlO6", "space_group": "R3", "property": "dielectric response", "method": {"name": "r²SCAN+U (U = 2.3 eV on Co) perturbation theory, at 0 K", "program": "dft", "known_error": "In our tests of r²SCAN on salts of Pb or Bi, without spin–orbit coupling, the static permittivity was typically 17% from the measured one and up to 68% (12 crystals), and no electronic permittivity under 10 was compared with a measurement."}, "notes": ["r²SCAN can greatly overstate the polar distortion of a salt of Pb or Bi, and the frequencies and the static permittivity may then be well off.", "The indices and the reflectance, at normal incidence, hold well below the gap and above the vibrations, and the polarisability is by Clausius and Mossotti's relation. A single permittivity is a mean over directions, and the single index and the reflectance follow from the mean electronic permittivity. The principal indices are listed lowest first, and the birefringence is their spread.", "Tensors have x along a and y in the plane of a and b, and a Born tensor is that of the atom at its site's listed position, with a row for each direction of the field. An element's sites are numbered in the structure's order.", "The listed frequencies are harmonic, at Γ and transverse, with each degenerate set given once. Stability away from Γ wasn't calculated.", "The static permittivity is for a cell that keeps its shape, so it leaves out any part from a piezoelectric strain.", "The remaining notes are on the crystal's structure and ground state.", "In a compound of low-spin Fe, Co or Ni without moments, the gap in r²SCAN+U can be too wide as well as too narrow."], "caution": "Some of these results are doubtful; see the notes after them.", "structure": {"cell": {"a": 5.378, "c": 13.248}, "sites": [["Bi", "3a", 0, 0, 0], ["Bi", "3a", 0, 0, 0.4981], ["Al", "3a", 0, 0, 0.2277], ["Co", "3a", 0, 0, 0.723], ["O", "9b", 0.1233, 0.3438, 0.2986], ["O", "9b", 0.1236, 0.7761, 0.7988]], "relaxed_in": "r²SCAN+U (U = 2.3 eV on Co)", "starting_structure": "a guess, made by putting other elements into a known structure and scaling its cell"}, "values": {"static_permittivity": 48.1, "electronic_permittivity": 6.53, "ionic_permittivity": 41.6, "refractive_index": 2.55, "principal_refractive_indices": [2.504, 2.579, 2.579], "birefringence": 0.075, "reflectance_below_the_gap": 0.191, "electronic_polarisability_Å3_per_formula_unit": 17.1, "static_permittivity_tensor": [[57.2, 0, 0], [0, 57.2, 0], [0, 0, 30.1]], "electronic_permittivity_tensor": [[6.65, 0, 0], [0, 6.65, 0], [0, 0, 6.27]], "born_charges_e": [{"site": "Bi1", "mean": 4.91, "tensor": [[5.2, -0.28, 0], [0.28, 5.2, 0], [0, 0, 4.32]]}, {"site": "Bi2", "mean": 5.03, "tensor": [[5.04, 0.21, 0], [-0.21, 5.04, 0], [0, 0, 5.02]]}, {"site": "Al", "mean": 3.69, "tensor": [[3.7, 0.18, 0], [-0.18, 3.7, 0], [0, 0, 3.66]]}, {"site": "Co", "mean": 2.33, "tensor": [[2.34, 0.27, 0], [-0.27, 2.34, 0], [0, 0, 2.29]]}, {"site": "O1", "mean": -2.69, "tensor": [[-2.6, -0.32, 0.34], [-0.05, -2.87, -0.02], [0.44, -0.08, -2.59]]}, {"site": "O2", "mean": -2.63, "tensor": [[-2.84, -0.03, 0.27], [-0.06, -2.55, 0.39], [0.14, 0.43, -2.51]]}], "infrared_active_frequencies_cm-1": [83, 125, 131, 153, 239, 249, 355, 368, 381, 399, 401, 409, 411, 461, 527, 582, 591, 718], "permittivity_that_each_adds": [14.8, 0.0, 14.5, 5.89, 0.01, 0.01, 0.18, 1.49, 1.41, 0.69, 1.68, 0.0, 0.31, 0.0, 0.05, 0.18, 0.44, 0.0], "other_optical_frequencies_cm-1": [], "highest_polar_longitudinal_frequency_cm-1": 719}, "ground_state": {"method": "r²SCAN+U", "program": "dft", "energy_above_hull_meV_per_atom": 89, "magnetic_order": "none"}, "notes_on_the_results": {"notes": ["The k-mesh may be coarse for the vibrations. It wasn't refined further, since a small error in their forces would change the static permittivity by under 4%.", "Of the 41.6 that the ions add to the mean permittivity, 14.8 comes from the vibration at 83 cm⁻¹ (kinetic energy 82% Bi and 12% O), 14.5 from that at 131 cm⁻¹ (44% Bi, 37% O and 14% Co) and 5.89 from that at 153 cm⁻¹ (56% O, 23% Bi and 17% Co). The polar vibrations' mean frequency, weighted by what each adds and taken over inverse squares, is 112 cm⁻¹.", "The lowest optical vibration's kinetic energy is 82% Bi and 12% O, and the highest one's 99% O."]}, "run_times": {"this_property": ["r²SCAN+U DFPT Γ-point phonons, permittivity and Born charges with their ground state (10 atoms, 5×5×5 k-mesh, further k-points of its own for the field's response): 32 s on 16 vCPUs (Intel Xeon)."]}}